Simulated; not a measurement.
{"formula": "Cs2NaGeSb2", "space_group": "Ibam", "property": "band gap", "method": {"name": "HSE06, without phonons or spin–orbit coupling, but for the values that name the coupling", "program": "dft", "known_error": "In our tests HSE06 closed several narrow gaps, of up to 0.3 eV, and an optical one of 0.75 eV. A zero can also be false where the real crystal has a lower symmetry."}, "structure": {"cell": {"a": 7.376, "b": 16.755, "c": 7.213}, "sites": [["Cs", "8j", 0.232, 0.1712, 0], ["Na", "4a", 0, 0, 0.25], ["Ge", "4b", 0.5, 0, 0.25], ["Sb", "8j", 0.2118, 0.4103, 0]], "relaxed_in": "r²SCAN+rVV10", "starting_structure": "a calculated one from the Alexandria database"}, "values": {"band_gap_eV": 0.0, "band_gap_with_spin_orbit_eV": 0.0}, "ground_state": {"method": "r²SCAN+rVV10", "program": "dft", "energy_above_hull_meV_per_atom": 36, "band_gap_eV": 0.0, "band_gap_with_spin_orbit_eV": 0.0, "magnetic_order": "none"}, "notes_on_the_results": {"notes": ["The valence and conduction bands overlap, by at least 0.65 eV.", "When HSE06 is made self-consistent with spin–orbit coupling, any gap is still under 0.05 eV."]}, "run_times": {"this_property": ["HSE06 single point with band energies (12 atoms, 32 k-points, bands at 6 k-points): 44 s on 16 vCPUs (Intel Xeon).", "HSE06+SOC single point with band energies (12 atoms, 32 k-points, bands at 3 k-points): 3.4 min on 32 vCPUs (Intel Xeon).", "Together these used 2.0 vCPU-hours."]}}